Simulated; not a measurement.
{"material": "amorphous Be₀.₇Mg₀.₃O₁ on GaN", "family": "amorphous insulators on GaN and silicon carbide", "design": {"channel": "GaN", "host": "Be", "guest": "Mg", "share": 0.3, "nitrogen": 0}, "what": "one cell of amorphous Be₀.₇Mg₀.₃O₁", "formula": "Be51Mg22O73", "method": "Quenched from the melt with the learned potential PET-MAD, which also gave the vibrations, and relaxed with its cell in r²SCAN (our DFT code). The gap with vibrations is from one snapshot, so its difference from the gap at rest is noisy. A gap is at Γ. It passes over one filled level for every 20 anions, and up to as many empty ones that are spread over fewer than ten atoms. The optical permittivity is from r²SCAN in VASP.", "check_against_measurements": {"summary": "Barriers for holes were compared with 18 photoemission values from three groups, mostly of simple oxides on GaN. A change of insulator within one group's values was 0.63 eV off, against 1.03 eV for predicting no change, but among the metal oxides alone it was hardly better than predicting no change. Barriers for electrons failed the same check (1.6 eV off, no better than no change), and oxynitrides, the interface's own dipole and the other properties are unchecked.", "properties": {"barrier for holes": {"bar": "missed, with an error in a change of 0.63 eV, where 0.5 was allowed and predicting no change gives 1.03", "least_change_taken_as_resolved": "0.65 eV"}}, "failed": {"barrier for electrons": "an error in a change of 1.63 eV, against a bar of 0.50 and 1.60 for predicting no change"}}, "known_limit": "Against 12 measured cases on GaN and SiC, ten of this method's conduction edges were within about 0.8 eV, as often high as low. MgO's was about 3 eV too low, and that of an oxide of Al and Ti 1.5 eV too high. So a change in the barrier for electrons between insulators was no better than predicting none.", "caveats": ["By our own rule, a cell is partly crystallised if its cations' strongest Bragg peak is over half a perfect crystal's. Glassy ones have 0.15 to 0.4 of it, and some lie between.", "The hybrid's gaps of these glasses can miss those of real films by about 2 eV either way. Silica's is 9.9 eV against a measured 8.9 (Afanas'ev and Stesmans, 2000), and MgO's barriers on GaN are 2.3 eV for holes and 0.1 for electrons, against a measured 1.2 and 2.8 (Supardan and colleagues, 2019)."], "quench_ps": 15.0, "partly_crystallised": false, "density_g_cm3": 2.445, "optical_permittivity_zz": 2.622, "gap_ev": {"r2scan": 4.504, "hse06": 5.571, "dielectric_dependent_pbe0": 7.585, "dielectric_dependent_pbe0_with_vibrations": 7.334}, "cations": {"Be": {"anions_around": 3.412, "median_bond_angstrom": 1.583}, "Mg": {"anions_around": 4.591, "median_bond_angstrom": 2.032}}, "largest_force_left_ev_angstrom": 0.031, "structure_from_learned_potential": {"lattice_angstrom": [[11.401, 0.0, 0.0], [0.0, 11.401, 0.0], [0.0, 0.0, 11.401]], "sites_fractional": [["O", 0.3121, 0.9975, 0.5157], ["O", 0.5088, 0.8432, 0.7932], ["Be", 0.6539, 0.4616, 0.0955], ["O", 0.3222, 0.5913, 0.5416], ["O", 0.0718, 0.0677, 0.0864], ["O", 0.4423, 0.7707, 0.9906], ["Be", 0.2164, 0.6831, 0.4591], ["Be", 0.535, 0.8515, 0.0472], ["Be", 0.9606, 0.8223, 0.1822], ["Be", 0.0118, 0.6808, 0.4753], ["Be", 0.8356, 0.6848, 0.8705], ["O", 0.077, 0.8304, 0.7694], ["O", 0.5728, 0.9784, 0.016], ["O", 0.5805, 0.2877, 0.8566], ["Mg", 0.8081, 0.1261, 0.7218], ["Be", 0.4301, 0.0819, 0.5383], ["O", 0.2848, 0.8717, 0.7625], ["O", 0.4286, 0.1333, 0.391], ["Mg", 0.6687, 0.8977, 0.8122], ["Mg", 0.8278, 0.8974, 0.3727], ["O", 0.7689, 0.7971, 0.9048], ["O", 0.732, 0.5789, 0.4495], ["O", 0.1302, 0.3926, 0.4965], ["Be", 0.116, 0.0141, 0.9705], ["Be", 0.4153, 0.6827, 0.4717], ["Mg", 0.737, 0.2671, 0.9562], ["Mg", 0.8193, 0.6599, 0.5794], ["O", 0.9886, 0.5758, 0.5621], ["O", 0.7674, 0.4072, 0.053], ["Be", 0.5928, 0.411, 0.9078], ["Be", 0.7026, 0.2964, 0.3801], ["O", 0.1682, 0.7491, 0.5778], ["Be", 0.4039, 0.933, 0.803], ["O", 0.2454, 0.0685, 0.2792], ["O", 0.5901, 0.5504, 0.6405], ["O", 0.1639, 0.2849, 0.2466], ["Mg", 0.4277, 0.446, 0.1803], ["Mg", 0.8712, 0.8914, 0.6216], ["O", 0.4249, 0.6232, 0.1743], ["Mg", 0.7092, 0.0453, 0.1036], ["O", 0.4931, 0.3043, 0.2441], ["Be", 0.3402, 0.0256, 0.377], ["Mg", 0.7837, 0.5126, 0.2906], ["O", 0.4398, 0.1832, 0.6263], ["Be", 0.3595, 0.7184, 0.0847], ["Mg", 0.9265, 0.4782, 0.7345], ["O", 0.7019, 0.7761, 0.3532], ["O", 0.697, 0.9691, 0.2539], ["Mg", 0.5351, 0.1476, 0.7622], ["O", 0.8603, 0.9727, 0.0239], ["O", 0.1511, 0.1622, 0.4637], ["Be", 0.6834, 0.4977, 0.7281], ["Be", 0.1456, 0.1879, 0.7953], ["Mg", 0.377, 0.1796, 0.2257], ["O", 0.4217, 0.0556, 0.8575], ["Be", 0.1824, 0.8586, 0.8521], ["O", 0.243, 0.6619, 0.028], ["O", 0.2906, 0.8314, 0.1642], ["Be", 0.7516, 0.3364, 0.58], ["Be", 0.1793, 0.1752, 0.3346], ["O", 0.6611, 0.0401, 0.716], ["O", 0.7831, 0.3429, 0.2882], ["O", 0.907, 0.3928, 0.8769], ["O", 0.111, 0.4832, 0.7173], ["O", 0.4385, 0.1809, 0.0585], ["Mg", 0.0493, 0.6741, 0.7019], ["O", 0.3883, 0.3772, 0.5503], ["Be", 0.653, 0.4999, 0.5261], ["Be", 0.4363, 0.8982, 0.4917], ["O", 0.7813, 0.4443, 0.6514], ["Be", 0.0077, 0.4828, 0.1342], ["Be", 0.8166, 0.4768, 0.9451], ["Mg", 0.027, 0.218, 0.1504], ["Be", 0.348, 0.8223, 0.2849], ["Mg", 0.3198, 0.7274, 0.6668], ["O", 0.1099, 0.065, 0.843], ["O", 0.3345, 0.4837, 0.3374], ["Be", 0.3493, 0.2851, 0.6563], ["O", 0.59, 0.785, 0.1498], ["O", 0.3407, 0.3704, 0.7799], ["Mg", 0.5604, 0.7271, 0.6702], ["Be", 0.2341, 0.5429, 0.0782], ["Be", 0.6635, 0.8402, 0.2447], ["O", 0.077, 0.7567, 0.169], ["Be", 0.5606, 0.6561, 0.1705], ["Be", 0.1565, 0.8661, 0.6542], ["Be", 0.1858, 0.0505, 0.5398], ["O", 0.9215, 0.781, 0.4946], ["Mg", 0.4199, 0.4981, 0.6856], ["O", 0.0407, 0.3669, 0.0695], ["Be", 0.0427, 0.9809, 0.7506], ["O", 0.1292, 0.2998, 0.8691], ["Be", 0.3949, 0.6103, 0.3104], ["Mg", 0.1509, 0.9496, 0.1934], ["Be", 0.4741, 0.0678, 0.9813], ["Be", 0.7588, 0.128, 0.4946], ["Be", 0.0714, 0.6405, 0.2424], ["O", 0.8823, 0.6502, 0.7482], ["O", 0.7803, 0.9961, 0.5143], ["O", 0.4181, 0.6419, 0.7767], ["Be", 0.0869, 0.4834, 0.5828], ["O", 0.6685, 0.1705, 0.4041], ["Be", 0.6584, 0.9585, 0.5975], ["O", 0.5124, 0.6254, 0.393], ["O", 0.3176, 0.7178, 0.3682], ["O", 0.6843, 0.499, 0.861], ["O", 0.5351, 0.4132, 0.0358], ["O", 0.8227, 0.1496, 0.887], ["O", 0.1031, 0.6357, 0.3792], ["Be", 0.7796, 0.2496, 0.1882], ["Be", 0.1937, 0.3739, 0.767], ["Be", 0.8685, 0.6434, 0.0997], ["O", 0.649, 0.3684, 0.488], ["Be", 0.6422, 0.6678, 0.3945], ["Be", 0.174, 0.3721, 0.1337], ["Mg", 0.3925, 0.3195, 0.9447], ["O", 0.4239, 0.9148, 0.3463], ["Be", 0.8746, 0.0315, 0.8974], ["Mg", 0.1637, 0.4559, 0.3442], ["O", 0.1352, 0.5204, 0.1804], ["O", 0.6508, 0.5579, 0.1873], ["O", 0.9048, 0.9854, 0.7656], ["Be", 0.153, 0.2693, 0.5446], ["O", 0.8094, 0.219, 0.5816], ["Be", 0.3455, 0.4754, 0.4738], ["O", 0.4419, 0.7809, 0.5576], ["O", 0.7065, 0.8197, 0.6442], ["O", 0.1981, 0.2458, 0.6725], ["O", 0.8488, 0.7722, 0.1284], ["O", 0.1001, 0.9859, 0.6203], ["O", 0.2872, 0.4144, 0.0683], ["Be", 0.02, 0.3496, 0.93], ["O", 0.1604, 0.8852, 0.983], ["Be", 0.4497, 0.7388, 0.863], ["O", 0.9645, 0.9401, 0.2445], ["Mg", 0.5788, 0.0306, 0.3634], ["Mg", 0.4993, 0.2761, 0.4563], ["O", 0.6696, 0.2103, 0.1114], ["O", 0.928, 0.5675, 0.2022], ["O", 0.5372, 0.9854, 0.5295], ["O", 0.8715, 0.6016, 0.9745], ["O", 0.8761, 0.1542, 0.1723], ["Be", 0.1834, 0.7766, 0.0756], ["Be", 0.9347, 0.0313, 0.1373], ["Be", 0.5442, 0.2596, 0.1231], ["Be", 0.8203, 0.8427, 0.0172]]}, "structure_after_r2scan": {"lattice_angstrom": [[11.176, 0.214, -0.116], [0.214, 11.661, 0.051], [-0.116, 0.051, 11.272]], "sites_fractional": [["O", 0.3049, 0.0106, 0.521], ["O", 0.5213, 0.8546, 0.7956], ["Be", 0.6759, 0.4517, 0.0965], ["O", 0.3239, 0.6012, 0.5267], ["O", 0.0645, 0.0573, 0.0765], ["O", 0.446, 0.7672, 0.9859], ["Be", 0.2266, 0.6844, 0.427], ["Be", 0.519, 0.8528, 0.0582], ["Be", 0.9556, 0.814, 0.1839], ["Be", 0.0465, 0.6929, 0.4856], ["Be", 0.8444, 0.6591, 0.8915], ["O", 0.1141, 0.7917, 0.7341], ["O", 0.5429, 0.9814, 0.0409], ["O", 0.5999, 0.2808, 0.8527], ["Mg", 0.8139, 0.126, 0.7305], ["Be", 0.4242, 0.0938, 0.5373], ["O", 0.3094, 0.8689, 0.8026], ["O", 0.4167, 0.1414, 0.3915], ["Mg", 0.687, 0.8823, 0.8106], ["Mg", 0.8296, 0.9067, 0.3737], ["O", 0.7794, 0.7753, 0.9128], ["O", 0.7465, 0.5809, 0.4678], ["O", 0.1258, 0.3947, 0.4954], ["Be", 0.1142, 0.9991, 0.964], ["Be", 0.4212, 0.6923, 0.4622], ["Mg", 0.7408, 0.2453, 0.9605], ["Mg", 0.8361, 0.6761, 0.5885], ["O", 0.0077, 0.5922, 0.572], ["O", 0.7853, 0.3776, 0.058], ["Be", 0.597, 0.3969, 0.9143], ["Be", 0.7028, 0.2968, 0.3791], ["O", 0.1704, 0.7712, 0.5174], ["Be", 0.4174, 0.9467, 0.8146], ["O", 0.2289, 0.0775, 0.2824], ["O", 0.5911, 0.5565, 0.6516], ["O", 0.1705, 0.2897, 0.2455], ["Mg", 0.4255, 0.4428, 0.1715], ["Mg", 0.866, 0.9029, 0.629], ["O", 0.449, 0.6111, 0.1601], ["Mg", 0.6905, 0.0373, 0.1147], ["O", 0.4876, 0.3035, 0.2465], ["Be", 0.3296, 0.0352, 0.377], ["Mg", 0.7953, 0.5048, 0.3143], ["O", 0.4472, 0.1931, 0.6232], ["Be", 0.3775, 0.6865, 0.0599], ["Mg", 0.927, 0.461, 0.7253], ["O", 0.7162, 0.7746, 0.3662], ["O", 0.6905, 0.965, 0.2661], ["Mg", 0.5413, 0.1482, 0.7644], ["O", 0.8398, 0.9664, 0.0275], ["O", 0.1308, 0.1666, 0.4661], ["Be", 0.6828, 0.497, 0.7411], ["Be", 0.1442, 0.1851, 0.8], ["Mg", 0.3559, 0.1953, 0.2238], ["O", 0.4223, 0.0711, 0.8574], ["Be", 0.185, 0.8421, 0.8433], ["O", 0.2471, 0.6609, 0.0298], ["O", 0.2718, 0.8535, 0.1632], ["Be", 0.7451, 0.329, 0.583], ["Be", 0.1668, 0.1838, 0.3388], ["O", 0.6714, 0.0345, 0.7252], ["O", 0.7766, 0.3437, 0.2844], ["O", 0.9211, 0.3832, 0.8699], ["O", 0.1135, 0.4725, 0.7221], ["O", 0.421, 0.1939, 0.0565], ["Mg", 0.0573, 0.6406, 0.74], ["O", 0.4058, 0.3926, 0.5409], ["Be", 0.6716, 0.4984, 0.5457], ["Be", 0.4314, 0.908, 0.4921], ["O", 0.7728, 0.4348, 0.6549], ["Be", 0.978, 0.4979, 0.1061], ["Be", 0.8262, 0.4525, 0.9474], ["Mg", 0.0309, 0.2141, 0.1339], ["Be", 0.3464, 0.835, 0.2747], ["Mg", 0.2952, 0.7646, 0.6539], ["O", 0.1177, 0.0621, 0.8381], ["O", 0.3428, 0.4925, 0.3258], ["Be", 0.3873, 0.3093, 0.6459], ["O", 0.5849, 0.7861, 0.1618], ["O", 0.3414, 0.3714, 0.7628], ["Mg", 0.5538, 0.7321, 0.6751], ["Be", 0.2236, 0.5448, 0.0758], ["Be", 0.6637, 0.8371, 0.2569], ["O", 0.0704, 0.7461, 0.1655], ["Be", 0.5807, 0.6559, 0.1594], ["Be", 0.0837, 0.8445, 0.5933], ["Be", 0.1714, 0.0529, 0.5391], ["O", 0.9502, 0.7993, 0.5244], ["Mg", 0.4095, 0.5227, 0.6797], ["O", 0.037, 0.3687, 0.0669], ["Be", 0.0456, 0.9987, 0.7421], ["O", 0.1585, 0.2901, 0.8865], ["Be", 0.4117, 0.6134, 0.2974], ["Mg", 0.1387, 0.9558, 0.2056], ["Be", 0.4593, 0.0788, 0.989], ["Be", 0.7547, 0.1292, 0.4969], ["Be", 0.0586, 0.6308, 0.2373], ["O", 0.886, 0.6253, 0.7663], ["O", 0.7757, 0.9996, 0.5159], ["O", 0.401, 0.6654, 0.7629], ["Be", 0.0964, 0.4882, 0.5833], ["O", 0.6627, 0.1756, 0.4042], ["Be", 0.6554, 0.9634, 0.6012], ["O", 0.5258, 0.6279, 0.3908], ["O", 0.3318, 0.7202, 0.3444], ["O", 0.6908, 0.4874, 0.8757], ["O", 0.5522, 0.4028, 0.0477], ["O", 0.8542, 0.1496, 0.8921], ["O", 0.1077, 0.6276, 0.3721], ["Be", 0.7817, 0.2559, 0.1781], ["Be", 0.1941, 0.3601, 0.7558], ["Be", 0.8287, 0.6302, 0.1278], ["O", 0.6532, 0.3743, 0.4839], ["Be", 0.6548, 0.6704, 0.408], ["Be", 0.1628, 0.3853, 0.1346], ["Mg", 0.3379, 0.3074, 0.9379], ["O", 0.4149, 0.9256, 0.3473], ["Be", 0.8805, 0.025, 0.9079], ["Mg", 0.1665, 0.4605, 0.3425], ["O", 0.1278, 0.5208, 0.1705], ["O", 0.6932, 0.5705, 0.1613], ["O", 0.9139, 0.9742, 0.7779], ["Be", 0.132, 0.2714, 0.5465], ["O", 0.8075, 0.2139, 0.5868], ["Be", 0.3639, 0.4907, 0.4615], ["O", 0.4384, 0.7893, 0.5511], ["O", 0.7136, 0.8172, 0.6454], ["O", 0.1563, 0.2464, 0.6787], ["O", 0.8371, 0.7652, 0.1396], ["O", 0.0785, 0.982, 0.6096], ["O", 0.2817, 0.4196, 0.064], ["Be", 0.0361, 0.3459, 0.931], ["O", 0.1357, 0.8682, 0.9667], ["Be", 0.4204, 0.7691, 0.8489], ["O", 0.9594, 0.9341, 0.2432], ["Mg", 0.5703, 0.0382, 0.365], ["Mg", 0.4989, 0.2836, 0.4336], ["O", 0.6641, 0.201, 0.1122], ["O", 0.9242, 0.5634, 0.2201], ["O", 0.5328, 0.9924, 0.5334], ["O", 0.8856, 0.5726, 0.0028], ["O", 0.8807, 0.1554, 0.1741], ["Be", 0.1811, 0.7791, 0.0795], ["Be", 0.928, 0.0306, 0.1372], ["Be", 0.5396, 0.2651, 0.1198], ["Be", 0.8155, 0.8336, 0.0254]]}, "run_times": ["r²SCAN and HSE06 on the channel's crystal in our DFT code (4 atoms): 11 s on 16 vCPUs (Intel Xeon).", "melt, quench and vibrations of the glass with PET-MAD, 6 runs (146 atoms): 2,640 to 3,391 s each on 4 vCPUs (AMD EPYC).", "r²SCAN relaxation of the glass in our DFT code, 6 runs (146 atoms): 229 to 534 s each on 16 vCPUs (AMD EPYC, Intel Xeon).", "levels of the glass in our DFT code, once with HSE06 and twice with dielectric-dependent PBE0, 6 runs (146 atoms): 226 to 505 s each on 16 vCPUs (AMD EPYC, Intel Xeon).", "melt and quench of the insulator on the channel with PET-MAD, 10 runs (331 atoms): 996 to 1,962 s each on 16 vCPUs (AMD EPYC, Intel Xeon).", "r²SCAN relaxation of the stack in our DFT code, 10 runs (421 atoms): 362 to 646 s each on 16 vCPUs (AMD EPYC, Intel Xeon)."]}